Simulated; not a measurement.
{"formula": "CsAg2PuBr6", "space_group": "P-1", "property": "magnetic ordering temperature, exchange couplings and magnons", "method": {"name": "r²SCAN+U (U = 1 eV on Pu) fit to collinear orders' energies, with a classical Monte Carlo", "program": "The DFT code and UppASD 6.0.2", "known_error": "Our tests had too few crystals with such spins to give its error."}, "notes": ["These values belong to the calculated collinear order, which may well not be the real one, and another order would have others.", "The couplings are from the energies of collinear orders, with the relaxed crystal held. 18 runs were made, in cells of up to 40 atoms. The k-meshes have 8 to 18 points.", "The Curie–Weiss temperature is much rougher than an ordering temperature, and can have the wrong sign where couplings compete.", "With the same couplings, quantum spins S would have mean-field and Curie–Weiss temperatures (S + 1)/S times as large as these classical ones.", "With a U the couplings and magnons may still be too strong. Classical spins order too low, which can hide that in the temperature.", "The remaining notes are on the crystal's structure and ground state.", "An order of f orbitals can distort a crystal far more here than it really does.", "r²SCAN+U can choose the wrong magnetic order, or give one to a crystal that really has none."], "caution": "Some of these results are doubtful; see the notes after them.", "structure": {"cell": {"a": 8.845, "b": 9.46, "c": 10.415, "alpha": 88.62, "beta": 75.88, "gamma": 63.95}, "sites": [["Cs", "2i", 0.0008, 0.2495, 0.2509], ["Ag", "2i", 0.4772, 0.1449, 0.4283], ["Ag", "2i", 0.4771, 0.6449, 0.9284], ["Pu", "2i", 0.4996, 0.2501, 0.7501], ["Br", "2i", 0.2144, 0.3237, 0.6308], ["Br", "2i", 0.2148, 0.8236, 0.1314], ["Br", "2i", 0.2367, 0.4241, 0.9893], ["Br", "2i", 0.2368, 0.9246, 0.4888], ["Br", "2i", 0.4914, 0.5561, 0.6869], ["Br", "2i", 0.4928, 0.0557, 0.1866]], "relaxed_in": "r²SCAN+U (U = 1 eV on Pu)", "starting_structure": "a calculated one from the Alexandria database"}, "values": {"curie_temperature_K": null}, "ground_state": {"method": "r²SCAN+U", "program": "dft", "energy_above_hull_meV_per_atom": 30, "magnetic_order": "ferromagnetic", "kind_of_order_is_decided_in_this_method": false}, "notes_on_the_results": {"notes": ["The fit is too poor for any of the figures below to be given as a value. Such a misfit comes from couplings of more than two spins, from orbitals that are filled differently in different orders, or from longer couplings than could be fitted.", "They are fitted to E = −Σ J e·e over pairs of unit vectors, so a positive J favours parallel spins. There are 7 couplings, out to 8.8 Å, which take in those of longer bonds. Of the couplings, 4 are too small to tell from none, and taken as none. The fit misses the energies by 0.02 meV per spin, where those energies span 0.12 meV per spin. The spins are Pu 5.0 μB, by the orders' net moments. Spin–orbit coupling is left out, and the functional describes the f moments of Pu badly, so what follows may be far from the truth.", "The chief couplings in meV, each with the first atom's number of such neighbours: Pu–Pu +0.04 (1 at 8.35 Å), +0.03 (1 at 8.35 Å), +0.01 (2 at 8.84 Å).", "All of one atom's couplings add up to: Pu +0.09 meV.", "In the model this order is stable against every small turn, so no spiral, canting or other order lies lower.", "In a classical Monte Carlo (UppASD) it orders at 0.14 K, against 0.37 K in mean field. In one direction its order has next to no stiffness, since its layers or chains are hardly coupled or since couplings cancel, and a lone layer or chain of such spins never quite orders. So the Monte Carlo's figure is only an estimate: the temperature at which the order spreads across the finite sample that was simulated, or across one of its layers. Whether and where the real crystal orders would depend on its anisotropy and on quantum fluctuations, which are left out. The Curie–Weiss temperature is +0.37 K for these classical spins.", "Magnons, by UppASD's linear spin-wave theory without anisotropy: their band is 0.08 meV wide, and the long waves depend too much on distant couplings to be settled.", "The remaining notes are on the crystal's structure and ground state.", "The crystal's relaxation began in space group C2/c with 20 atoms in the primitive cell, and didn't keep that symmetry.", "The ground state's moments on plutonium are the spins alone, without the orbital moments that spin–orbit coupling brings. The real moments on plutonium, and their order, may be quite different, or they may vanish.", "The magnetic order is undecided, since no other order was obtained on this structure. The spins lie 7.1 Å or more apart and hardly couple, so they would be paramagnetic at all but the lowest temperatures."]}, "run_times": {"this_property": ["r²SCAN+U single point, 18 runs (spin-polarised): from 29 s (20 atoms, 18 k-points) to 1.9 min (40 atoms, 8 k-points) on 16 vCPUs (AMD EPYC), summing to 21 min.", "UppASD, classical Heisenberg Monte Carlo temperature scan with the model's ground state and spin waves (2 spins and 4 couplings per cell, supercells of some thousands of spins): 22 s on 16 vCPUs (AMD EPYC).", "Together these used 5.6 vCPU-hours."]}}